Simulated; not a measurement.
{"formula": "InBiPo", "space_group": "Pnma", "property": "electric field gradients and quadrupole couplings", "method": {"name": "r²SCAN+rVV10", "program": "dft", "known_error": "In our tests on 74 crystals, 83 quadrupole couplings of various elements lay typically 10% from the measured ones, and within 25% four times in five, though small ones can be far off."}, "notes": ["The gradients are for atoms at rest. Vzz is the tensor's principal value of largest size. A coupling is the size of eQVzz/h, for the isotope's tabulated quadrupole moment Q (Stone, IAEA, INDC(NDS)-0833, 2021, and for Bi arXiv:2503.19488). The gradients are calculated with harder PAW data than usual, which can change the gradients at elements other than Bi by about a tenth.", "Spin–orbit coupling is left out, which can move the gradients at and beside In, Bi and Po. In our tests it moved some heavy elements' by next to nothing, and Bi's in Bi₂Se₃ by over half.", "The remaining notes are on the crystal's structure and ground state.", "Nearly all the compounds of Po from which the hull is built are copies of like elements' compounds, so a missing competing phase is likelier than usual.", "Without spin–orbit coupling, the gap in r²SCAN+rVV10 of a compound of Pb, Bi or Po can be far wider than the real one, as it is in PbTe and Bi₂Te₃.", "With spin–orbit coupling a gap in r²SCAN+rVV10 is usually too narrow, so it needn't be nearer the real one than the gap without."], "structure": {"cell": {"a": 17.401, "b": 4.49, "c": 5.535}, "sites": [["In", "4c", 0.1693, 0.25, 0.1448], ["Bi", "4c", 0.0328, 0.25, 0.8421], ["Po", "4c", 0.331, 0.25, 0.995]], "relaxed_in": "r²SCAN+rVV10", "starting_structure": "a guess, made by putting other elements into another crystal's structure, with its cell estimated from like compounds, by learned potentials and a fit to DFT's volumes"}, "values": {"sites": {"In": {"Vzz_1e21_V_per_m2": -11.6, "asymmetry": 0.05, "isotope": "115In", "quadrupole_coupling_size_MHz": 217, "highest_NQR_line_MHz": 36.2}, "Bi": {"Vzz_1e21_V_per_m2": -15.5, "asymmetry": 0.07, "Vzz_axis": "at 40° to its shortest bond (to In)", "isotope": "209Bi", "quadrupole_coupling_size_MHz": 158, "highest_NQR_line_MHz": 26.3}, "Po": {"Vzz_1e21_V_per_m2": -19.1, "asymmetry": 0.8}}}, "ground_state": {"method": "r²SCAN+rVV10", "program": "dft", "energy_above_hull_meV_per_atom": 0, "magnetic_order": "none"}, "notes_on_the_results": {"notes": ["Among the atoms of Bi, Vzz lies along 2 different directions.", "By Löwdin's projections, Bi's p orbital along the axis of Vzz holds 1.12 electrons, and the two across it 1.00 each on average. These counts move charge from anions to cations, so they compare only between sites with like neighbours, and to about 0.03 electron. In our tests an imbalance of under 0.2 electron followed the gradient poorly."]}, "run_times": {"this_property": ["r²SCAN+rVV10 single point with electric field gradients (12 atoms, 112 k-points, 800 eV cutoff): 1.9 min on 4 vCPUs (Intel Xeon).", "r²SCAN+rVV10 single point (12 atoms, 112 k-points): 67 s on 4 vCPUs (Intel Xeon).", "Together these used 12 vCPU-minutes."]}}